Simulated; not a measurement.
{"formula": "LaZnPO", "space_group": "P4/nmm", "property": "large polarons", "method": {"name": "r²SCAN, by Fröhlich's model and Feynman's solution of it, from the band masses, the Born charges and the vibrations at Γ", "program": "dft", "known_error": "In our tests on six simple semiconductors and halides, the electrons' coupling lay within 20% of the value that follows from measurements in five (listed by Devreese, arXiv:cond-mat/0004497) and was half of it in CuCl (whose measured phonon we took from memory), and holes, edges of d or f bands and compounds of Pb, Bi or Po weren't tested."}, "notes": ["Masses are in electron masses, at the polar phonons' energy from each band edge, and α is the Fröhlich coupling. The model leaves out short-range forces, which can trap a carrier whatever its α."], "caution": "Some of these results are doubtful; see the notes after them.", "values": {"electron_frohlich_coupling": 0.836, "electron_polaron_binding_meV": 36, "electron_polaron_mass_m_e": 0.31, "hole_frohlich_coupling": 1.29, "hole_polaron_binding_meV": 55, "hole_polaron_mass_m_e": 0.73, "mean_longitudinal_polar_phonon_meV": 42}, "structure": {"origin_choice": 2, "cell": {"a": 4.028, "c": 8.94}, "sites": [["La", "2c", 0.25, 0.25, 0.3608], ["Zn", "2a", 0.75, 0.25, 0], ["P", "2c", 0.25, 0.25, 0.8388], ["O", "2b", 0.75, 0.25, 0.5]], "relaxed_in": "r²SCAN", "starting_structure": "a calculated one from the Materials Project"}, "ground_state": {"method": "r²SCAN", "program": "dft", "energy_above_hull_meV_per_atom": 0, "magnetic_order": "none"}, "notes_on_the_results": {"notes": ["ε∞ is 8.18 and ε₀ is 24.0, and 1/ε∞ − 1/ε₀, as a mean over directions, is 0.0808. The longitudinal polar modes that screen most lie between 27 and 65 meV.", "Electrons, at Γ: the conductivity mass is 0.27, and α uses ⟨√m⟩² = 0.30. Summed over the polar modes, α is 0.84, and with a mean phonon of 42 meV the length √(ħ/2mω) is 17.3 Å. The polaron is bound by 35.7 meV, and its mass is 0.31. With the band's anisotropy, the coupling is taken to add to the polaron's mass as α = 0.95 would in a round band. By direction and band, the masses run from about 0.19 to 1.0 or more, so one mass stands for them only roughly.", "Holes, at Γ: the conductivity mass is 0.55, and α uses ⟨√m⟩² = 0.72, over 2 bands. Summed over the polar modes, α is 1.29, and with a mean phonon of 42 meV the length √(ħ/2mω) is 11.2 Å. The polaron is bound by 55.3 meV, and its mass is 0.73. With the band's anisotropy, the coupling is taken to add to the polaron's mass as α = 1.59 would in a round band. By direction and band, the masses run from about 0.18 to 2.8 or more, so one mass stands for them only roughly.", "With so narrow a calculated gap, ε∞ and a light band's mass can be far off, and the polarons' values with them.", "The remaining notes are on the crystal's structure and ground state.", "At its size, the gap in r²SCAN is typically 20 to 40% too narrow, by our tests, and can be under half the real one."]}, "run_times": {"this_property": ["r²SCAN DFPT Γ-point phonons, permittivity and Born charges with their ground state (8 atoms, 144 k-points, 486-point k-mesh for the density and further k-points of its own for the field's response): 33 s on 16 vCPUs (AMD EPYC).", "r²SCAN single point with band energies (8 atoms, 144 k-points, bands at 49 k-points): 11 s on 4 vCPUs (AMD EPYC).", "Together these used 9.5 vCPU-minutes."]}}